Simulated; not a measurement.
{"formula": "Ba2SrCaPd", "space_group": "P4/mmm", "property": "plasma frequency and Fermi velocity", "method": {"name": "r²SCAN", "program": "The DFT code and BoltzTraP2 26.3.1", "known_error": "In our tests on 28 metals, its plasma frequencies missed the measured ones by 13% in the median and were mostly too high, most of all in the magnets Fe and FeSn, at 1.7 and 2.6 times the measured."}, "notes": ["BoltzTraP2 interpolated the bands from 576 irreducible k-points. The sums over the Fermi surface are at 300 K, without spin–orbit coupling. The plasma frequency is Drude's, unscreened. All electrons are taken to have one mean free path λ, which isn't calculated. Correlations that make electrons heavier are left out."], "structure": {"cell": {"a": 6.323, "c": 5.901}, "sites": [["Ba", "2e", 0, 0.5, 0.5], ["Sr", "1a", 0, 0, 0], ["Ca", "1c", 0.5, 0.5, 0], ["Pd", "1d", 0.5, 0.5, 0.5]], "relaxed_in": "r²SCAN", "starting_structure": "a calculated one from the Alexandria database"}, "values": {"plasma_frequency_eV": 2.53, "rms_fermi_velocity_1e5_m_per_s": 3.72, "resistivity_times_mean_free_path_1e-16_ohm_m2": 31.7, "lowest_plasma_frequency_eV": 2.47, "highest_plasma_frequency_eV": 2.65, "resistivity_times_mean_free_path_along_best_axis_1e-16_ohm_m2": 28.3, "resistivity_times_mean_free_path_along_worst_axis_1e-16_ohm_m2": 33.7}, "ground_state": {"method": "r²SCAN", "program": "dft", "energy_above_hull_meV_per_atom": 52, "magnetic_order": "none"}, "notes_on_the_results": {"notes": ["The plasma frequency is 2.47 eV in the ab plane and 2.65 along c, with a root mean square of 2.53. On their own k-mesh, these sums have 0.84 states per eV and atom at the Fermi level.", "The resistivity times λ is 33.7 × 10⁻¹⁶ Ω m² in the ab plane and 28.3 along c, with a harmonic mean of 31.7."]}, "run_times": {"this_property": ["r²SCAN single point with band energies, 2 runs (5 atoms, 200 k-points): 9 s (bands at 45 k-points) and 13 s (bands at 100 k-points) on 4 vCPUs (AMD EPYC).", "r²SCAN single point with band energies, 5 runs (5 atoms, 200 k-points): from 8 s (bands at 231 k-points) to 38 s (bands at 320 k-points) on 16 vCPUs, summing to 78 s.", "BoltzTraP2, band interpolation and Boltzmann transport, 4 runs (5 atoms, 5 bands): from 3 s (45 irreducible k-points) to 7 s (576 irreducible k-points) on 4 vCPUs (AMD EPYC), summing to 18 s.", "Together these used 23 vCPU-minutes."]}}